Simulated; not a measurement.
{"formula": "Ba2TaN3", "space_group": "C2/c", "property": "core-level binding energy in X-ray photoemission", "of": {"line": "Ta 4f7/2"}, "method": {"name": "HSE06 without the valence electrons' spin–orbit coupling, with a core electron taken out of one atom in a supercell of 72 atoms, and the valence electrons relaxed (ΔSCF)", "program": "dft", "known_error": "In our tests without moments, this calculation in HSE06 put 15 measured lines of elements past Ti too low by 0.4 to 2.8 eV, so only differences between one element's crystals should be set against measurements."}, "notes": ["The hole leaves the supercell charged. The DFT code adds 0.31 eV for its periodic images, with the electrons' permittivity of 5.5 to 5.8 that it gives in r²SCAN.", "Counted from the valence band's top, an energy tells as much of that top as of the atom's charge, and a spectrum that is counted from the Fermi level would lie higher.", "By the DFT code's own estimate, its PAW data for the atom with the hole could move these energies by up to 0.25 eV.", "The energies are the calculation's own, with no measured line to set their scale. In the supercell, the DFT code's search for a lower state of the electrons was off. Satellites, vibrations and surfaces are left out.", "The remaining notes are on the crystal's structure and ground state.", "One of its competing phases is an azide, and r²SCAN makes azides too stable beside N₂. So an azide can seem stable though the real one would release energy by giving off N₂.", "The gap in r²SCAN is typically 20 to 30% too narrow, by our tests."], "structure": {"cell": {"a": 6.171, "b": 11.853, "c": 13.303, "beta": 91.19}, "sites": [["Ba", "8f", 0.2435, 0.1141, 0.4238], ["Ba", "8f", 0.2495, 0.1977, 0.859], ["Ta", "8f", 0.2403, 0.4972, 0.3336], ["N", "4e", 0, 0.0072, 0.25], ["N", "4e", 0, 0.5599, 0.25], ["N", "8f", 0.1911, 0.3428, 0.3713], ["N", "8f", 0.2255, 0.0903, 0.0503]], "relaxed_in": "r²SCAN", "starting_structure": "a calculated one from the Materials Project"}, "values": {"binding_energy_from_the_valence_band_top_eV": 21.61, "counted_from": "the valence band's top"}, "ground_state": {"method": "r²SCAN", "program": "dft", "energy_above_hull_meV_per_atom": 0, "magnetic_order": "none"}, "notes_on_the_results": {"notes": ["The same calculation in plain r²SCAN gives 22.56 eV. Part of that difference is the core's own, and alike in all of the element's crystals."]}, "run_times": {"this_property": ["HSE06 single point (24 atoms, 12 k-points): 21 s on 16 vCPUs (AMD EPYC).", "r²SCAN DFPT permittivity and Born charges with their ground state (24 atoms, 48 k-points, further k-points of its own for the field's response): 40 s on 16 vCPUs (AMD EPYC).", "pydefect, image-charge correction: 2 s on 4 vCPUs (AMD EPYC).", "HSE06 ΔSCF core-level binding energy from a ground state and a spin-polarised core-hole run (72 atoms, 4 k-points): 30 min on 32 vCPUs (Intel Xeon).", "r²SCAN single point (24 atoms, 12 k-points): 13 s on 4 vCPUs (AMD EPYC).", "r²SCAN ΔSCF core-level binding energy from a ground state and a spin-polarised core-hole run (72 atoms, 4 k-points): 1.8 min on 16 vCPUs (AMD EPYC).", "Together these used 17 vCPU-hours."]}}